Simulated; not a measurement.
{"material": "amorphous SiO₂ on InGaSb₂", "family": "amorphous insulators on silicon, germanium and other cubic channels", "design": {"channel": "InGaSb2", "host": "Si", "guest": null, "share": 0.2, "nitrogen": 0}, "what": "one periodic stack of amorphous SiO₂ and InGaSb₂(001), with two interfaces", "formula": "Ga24In24O138Sb40Si63", "method": "A stack is periodic, with two abrupt interfaces on InGaSb₂(001), and has no native oxide, interlayer, hydrogen or fixed charge. Both of the channel's faces end in Ga and In. The insulator has just enough extra anions to take the electrons of the faces' cut bonds. The channel is an unstrained, ordered cell of eight atoms, and not a random alloy. The insulator was melted and quenched between the faces by the learned potential PET-MAD, with every mass set to 25 u, under restraints that keep the channel whole, its back bonds free of anions, the anions apart and the film unpolarised. Then r²SCAN relaxed it for up to about eight steps at one k-point, with the channel's inner planes held, and lined up the two sides by the potentials at their atoms. The insulator's edges are medians over 6 cells of the glass alone, which PET-MAD quenched and r²SCAN relaxed. They are from PBE0 with 1/ε∞ of exact exchange, in one snapshot of PET-MAD's zero-point and 300 K vibrations. The channel's edges are HSE06's at r²SCAN's lattice, with the valence edge raised as spin–orbit coupling raises r²SCAN's. The code is our DFT code, but for the channel's lattice and spin–orbit shift and the glass's ε∞, which are VASP's.", "check_against_measurements": {"summary": "This method failed its check, against internal photoemission from one group on 12 channels and photoemission from seven groups on silicon. Between channels, a change in the insulator's conduction edge over the channel's valence edge was 0.68 eV off (root mean square), where 0.5 was allowed and predicting no change gives 0.70. A change of insulator was 0.69 eV off for electrons, against 0.64, and 0.87 for holes, against 0.92. Without silica, both were about twice as far off as predicting no change. Against internal photoemission, the conduction edges of insulators other than silica lay 0.5 eV too low on silicon, on average, and 0.5 eV too high on germanium. Barriers for holes were 0.7 eV too high on average, and Al₂O₃'s and HfO₂'s on silicon 0.9 to 2.3 eV too high. Nine of the alloy channels weren't compared, SiGe among them. The channel's gap, which the barrier for electrons subtracts, is unchecked, as are the density, the permittivity and the bonds.", "properties": {}}, "caveats": ["The potential feels no long-range field, and it sets where the ions near the interface end up, and so the interface's dipole. Melting eight pairs again in r²SCAN moved their mean barriers by up to 0.7 eV, and the standard errors leave that out.", "A stack has a gap if r²SCAN gives it over 0.3 eV at its one k-point. The others are averaged in, and the mean is unsound if they are the majority.", "By our own rule, a cell is partly crystallised if its cations' strongest Bragg peak is over half a perfect crystal's. Glassy ones have 0.15 to 0.4 of it, and some lie between.", "The hybrid's gaps of these glasses can miss those of real films by about 2 eV either way. Silica's is 9.9 eV against a measured 8.9 (Afanas'ev and Stesmans, 2000)."], "caution": "Some of these results are doubtful; see the notes after them.", "this_stack": {"electron_barrier_ev": 4.531, "hole_barrier_ev": 5.179, "r2scan_gap_at_one_k_point_ev": 1.048}, "mean_of_all_stacks": {"electron_barrier_ev": 4.478, "hole_barrier_ev": 5.232, "percent_with_a_gap": 80.0}, "partly_crystallised": false, "strongest_bragg_peak_of_the_cations": 0.142, "mean_atom_of_the_channel_faces": {"bonds_to_insulator_anions": 2.062, "bonds_to_insulator_cations": 0.125, "bonds_along_the_face": 0.0, "share_with_under_four_bonds": 0.062}, "largest_force_left_ev_angstrom": 0.078, "quench_ps": 13.8, "structure_from_learned_potential": {"lattice_angstrom": [[12.697, 0.0, 0.0], [0.0, 12.697, 0.0], [0.0, 0.0, 35.041]], "sites_fractional": [["Ga", 0.9473, 0.0118, 0.4404], ["In", 0.2782, 0.231, 0.4506], ["Ga", 0.041, 0.5079, 0.4509], ["In", 0.1866, 0.7348, 0.4467], ["Ga", 0.5032, 0.1069, 0.4795], ["In", 0.7177, 0.2337, 0.4431], ["Ga", 0.492, 0.514, 0.4598], ["In", 0.7615, 0.7613, 0.4387], ["Sb", 0.1346, 0.3666, 0.4079], ["Sb", 0.4136, 0.1144, 0.4066], ["Sb", 0.1104, 0.9042, 0.4041], ["Sb", 0.3714, 0.632, 0.41], ["Sb", 0.6113, 0.3997, 0.4085], ["Sb", 0.8625, 0.1409, 0.3938], ["Sb", 0.5941, 0.8822, 0.4138], ["Sb", 0.906, 0.6213, 0.4056], ["Ga", 0.0089, 0.259, 0.3607], ["In", 0.2614, 0.0089, 0.3615], ["Ga", 0.007, 0.7585, 0.3613], ["In", 0.2527, 0.5026, 0.362], ["Ga", 0.5051, 0.2586, 0.3627], ["In", 0.7309, 0.9816, 0.3615], ["Ga", 0.5012, 0.7504, 0.3648], ["In", 0.7582, 0.5065, 0.3622], ["Sb", 0.1164, 0.125, 0.3171], ["Sb", 0.3836, 0.375, 0.3171], ["Sb", 0.1164, 0.625, 0.3171], ["Sb", 0.3836, 0.875, 0.3171], ["Sb", 0.6164, 0.125, 0.3171], ["Sb", 0.8836, 0.375, 0.3171], ["Sb", 0.6164, 0.625, 0.3171], ["Sb", 0.8836, 0.875, 0.3171], ["Ga", 0.0, 0.0, 0.2718], ["In", 0.25, 0.25, 0.2718], ["Ga", 0.0, 0.5, 0.2718], ["In", 0.25, 0.75, 0.2718], ["Ga", 0.5, 0.0, 0.2718], ["In", 0.75, 0.25, 0.2718], ["Ga", 0.5, 0.5, 0.2718], ["In", 0.75, 0.75, 0.2718], ["Sb", 0.1164, 0.375, 0.2265], ["Sb", 0.3836, 0.125, 0.2265], ["Sb", 0.1164, 0.875, 0.2265], ["Sb", 0.3836, 0.625, 0.2265], ["Sb", 0.6164, 0.375, 0.2265], ["Sb", 0.8836, 0.125, 0.2265], ["Sb", 0.6164, 0.875, 0.2265], ["Sb", 0.8836, 0.625, 0.2265], ["Ga", 0.0, 0.25, 0.1812], ["In", 0.25, 0.0, 0.1812], ["Ga", 0.0, 0.75, 0.1812], ["In", 0.25, 0.5, 0.1812], ["Ga", 0.5, 0.25, 0.1812], ["In", 0.75, 0.0, 0.1812], ["Ga", 0.5, 0.75, 0.1812], ["In", 0.75, 0.5, 0.1812], ["Sb", 0.1164, 0.125, 0.1359], ["Sb", 0.3836, 0.375, 0.1359], ["Sb", 0.1164, 0.625, 0.1359], ["Sb", 0.3836, 0.875, 0.1359], ["Sb", 0.6164, 0.125, 0.1359], ["Sb", 0.8836, 0.375, 0.1359], ["Sb", 0.6164, 0.625, 0.1359], ["Sb", 0.8836, 0.875, 0.1359], ["Ga", 0.0112, 0.9904, 0.0921], ["In", 0.2509, 0.2479, 0.0869], ["Ga", 0.0014, 0.4966, 0.0896], ["In", 0.2476, 0.7552, 0.0874], ["Ga", 0.4915, 0.0004, 0.0907], ["In", 0.7543, 0.2498, 0.089], ["Ga", 0.4991, 0.4983, 0.0899], ["In", 0.756, 0.7443, 0.0932], ["Sb", 0.1066, 0.3638, 0.0398], ["Sb", 0.3706, 0.1037, 0.0393], ["Sb", 0.1155, 0.8813, 0.0408], ["Sb", 0.3928, 0.6262, 0.0433], ["Sb", 0.616, 0.3721, 0.0436], ["Sb", 0.91, 0.1271, 0.0498], ["Sb", 0.6088, 0.8599, 0.0536], ["Sb", 0.8931, 0.6336, 0.0472], ["Ga", 0.0208, 0.2076, 0.991], ["In", 0.2602, 0.9595, 0.9819], ["Ga", 0.9995, 0.749, 0.9936], ["In", 0.2172, 0.5305, 0.0065], ["Ga", 0.5299, 0.2057, 0.0067], ["In", 0.7622, 0.9888, 0.0248], ["Ga", 0.5458, 0.7224, 0.0003], ["In", 0.7607, 0.505, 0.0057], ["O", 0.3535, 0.4559, 0.6628], ["O", 0.1596, 0.5798, 0.4732], ["O", 0.2092, 0.4909, 0.8956], ["Si", 0.0475, 0.8932, 0.6244], ["Si", 0.4235, 0.6449, 0.6057], ["Si", 0.7012, 0.9426, 0.7259], ["Si", 0.6094, 0.3228, 0.8626], ["O", 0.8447, 0.5271, 0.7124], ["O", 0.956, 0.5911, 0.8091], ["Si", 0.2105, 0.5801, 0.5168], ["O", 0.3632, 0.6331, 0.8813], ["O", 0.2008, 0.4626, 0.5329], ["O", 0.8749, 0.0514, 0.5615], ["O", 0.952, 0.6763, 0.5528], ["Si", 0.6857, 0.8487, 0.5831], ["Si", 0.0299, 0.5116, 0.7861], ["O", 0.5035, 0.7879, 0.9568], ["O", 0.2692, 0.2104, 0.7439], ["O", 0.9956, 0.5482, 0.8901], ["O", 0.6919, 0.9121, 0.6811], ["O", 0.5303, 0.6267, 0.4898], ["O", 0.3262, 0.7516, 0.7592], ["Si", 0.4115, 0.893, 0.6182], ["O", 0.6374, 0.7893, 0.62], ["Si", 0.9569, 0.0293, 0.5273], ["O", 0.9279, 0.771, 0.9491], ["O", 0.434, 0.9143, 0.7801], ["O", 0.0756, 0.3696, 0.8608], ["Si", 0.9306, 0.3764, 0.9469], ["Si", 0.8425, 0.0125, 0.6038], ["O", 0.5469, 0.1842, 0.9543], ["O", 0.6065, 0.8656, 0.5476], ["O", 0.7819, 0.7771, 0.5688], ["O", 0.4307, 0.9371, 0.5755], ["O", 0.0301, 0.5449, 0.7419], ["Si", 0.3882, 0.9604, 0.8863], ["O", 0.713, 0.2394, 0.5948], ["Si", 0.4317, 0.7885, 0.7806], ["Si", 0.4481, 0.3132, 0.5227], ["Si", 0.9434, 0.3878, 0.5236], ["O", 0.043, 0.752, 0.476], ["O", 0.3087, 0.9488, 0.6342], ["Si", 0.6357, 0.0942, 0.9594], ["O", 0.1463, 0.5216, 0.8036], ["O", 0.4302, 0.7949, 0.5187], ["Si", 0.5544, 0.6695, 0.7216], ["Si", 0.0715, 0.9895, 0.8504], ["Si", 0.1935, 0.8084, 0.8736], ["O", 0.6485, 0.104, 0.0064], ["Si", 0.526, 0.29, 0.6714], ["Si", 0.6059, 0.3044, 0.5866], ["O", 0.9901, 0.6302, 0.6764], ["O", 0.5337, 0.2866, 0.6246], ["O", 0.8193, 0.2297, 0.7311], ["O", 0.9341, 0.8839, 0.7753], ["O", 0.788, 0.3032, 0.663], ["Si", 0.8357, 0.0522, 0.9119], ["O", 0.8663, 0.4007, 0.9068], ["Si", 0.9416, 0.6074, 0.7177], ["Si", 0.6012, 0.8454, 0.6596], ["Si", 0.0974, 0.2016, 0.5213], ["O", 0.3106, 0.5842, 0.6055], ["O", 0.1842, 0.7419, 0.9127], ["O", 0.5306, 0.7311, 0.7608], ["O", 0.4217, 0.4654, 0.9132], ["O", 0.7409, 0.8423, 0.7503], ["O", 0.999, 0.4486, 0.6398], ["O", 0.1107, 0.9931, 0.8049], ["Si", 0.32, 0.5422, 0.9092], ["O", 0.086, 0.87, 0.8659], ["O", 0.5409, 0.4144, 0.681], ["O", 0.8197, 0.926, 0.9089], ["O", 0.9183, 0.2573, 0.9602], ["O", 0.3378, 0.2166, 0.8166], ["O", 0.6225, 0.2315, 0.6941], ["O", 0.1193, 0.154, 0.9584], ["Si", 0.7417, 0.5114, 0.7385], ["O", 0.2866, 0.8964, 0.8733], ["Si", 0.2358, 0.3676, 0.5615], ["O", 0.1365, 0.2509, 0.8033], ["Si", 0.2208, 0.0041, 0.6603], ["Si", 0.2552, 0.2636, 0.7858], ["O", 0.8989, 0.7132, 0.7372], ["O", 0.1167, 0.9994, 0.6327], ["O", 0.1688, 0.2638, 0.5525], ["O", 0.9593, 0.4714, 0.4901], ["O", 0.9684, 0.9011, 0.5221], ["O", 0.2863, 0.7966, 0.9778], ["O", 0.8968, 0.4539, 0.9808], ["O", 0.2581, 0.1169, 0.6763], ["O", 0.8152, 0.3851, 0.5323], ["Si", 0.083, 0.0627, 0.9281], ["O", 0.4976, 0.8914, 0.8883], ["O", 0.1228, 0.6624, 0.9804], ["O", 0.7522, 0.1035, 0.9421], ["O", 0.8265, 0.4733, 0.6004], ["O", 0.1718, 0.5329, 0.6615], ["O", 0.6399, 0.1343, 0.4756], ["O", 0.3416, 0.5666, 0.8107], ["O", 0.9335, 0.2386, 0.8342], ["Si", 0.464, 0.5121, 0.6727], ["Si", 0.734, 0.2899, 0.7048], ["O", 0.7246, 0.2904, 0.8467], ["O", 0.156, 0.6699, 0.5427], ["O", 0.9144, 0.2833, 0.606], ["Si", 0.0555, 0.5603, 0.647], ["O", 0.2216, 0.4002, 0.6057], ["O", 0.9237, 0.0745, 0.4862], ["O", 0.4014, 0.7663, 0.6161], ["O", 0.401, 0.0677, 0.8629], ["O", 0.4261, 0.7504, 0.8245], ["O", 0.8049, 0.5599, 0.8564], ["O", 0.498, 0.5837, 0.6362], ["O", 0.5257, 0.2303, 0.8527], ["O", 0.2912, 0.5977, 0.9508], ["O", 0.4084, 0.2148, 0.4954], ["O", 0.4763, 0.9886, 0.5046], ["Si", 0.338, 0.16, 0.7093], ["O", 0.759, 0.5835, 0.5419], ["O", 0.5057, 0.9231, 0.6476], ["O", 0.9554, 0.0907, 0.7647], ["Si", 0.868, 0.5248, 0.8945], ["Si", 0.4818, 0.0188, 0.7607], ["O", 0.4721, 0.4099, 0.4948], ["O", 0.8858, 0.8793, 0.4521], ["O", 0.8387, 0.7405, 0.4984], ["O", 0.1119, 0.0746, 0.8817], ["O", 0.2226, 0.7256, 0.8399], ["O", 0.2524, 0.5673, 0.7418], ["Si", 0.5052, 0.8974, 0.9352], ["Si", 0.4459, 0.6684, 0.5207], ["Si", 0.0643, 0.7017, 0.5726], ["O", 0.6512, 0.6267, 0.979], ["O", 0.7791, 0.1425, 0.7982], ["Si", 0.8124, 0.1975, 0.8386], ["O", 0.4174, 0.241, 0.6876], ["O", 0.9983, 0.4281, 0.5633], ["O", 0.7859, 0.034, 0.7308], ["O", 0.2859, 0.3863, 0.7786], ["Si", 0.8474, 0.7926, 0.768], ["O", 0.7279, 0.9599, 0.5988], ["O", 0.0789, 0.8224, 0.5871], ["Si", 0.985, 0.9913, 0.7916], ["O", 0.0648, 0.0885, 0.5399], ["O", 0.7905, 0.8845, 0.9832], ["O", 0.9482, 0.0032, 0.8368], ["O", 0.0694, 0.6237, 0.6081], ["O", 0.6586, 0.6001, 0.7259], ["Si", 0.756, 0.467, 0.5618], ["Si", 0.2638, 0.4929, 0.6335], ["O", 0.3309, 0.6168, 0.5099], ["O", 0.6409, 0.4254, 0.5747], ["Si", 0.4408, 0.1549, 0.8319], ["O", 0.809, 0.7262, 0.8054], ["O", 0.5635, 0.7549, 0.6882], ["O", 0.7039, 0.3937, 0.7292], ["O", 0.926, 0.9277, 0.6205], ["O", 0.4981, 0.1021, 0.7952], ["O", 0.2596, 0.7303, 0.6867], ["O", 0.9904, 0.3918, 0.7914], ["O", 0.5559, 0.4391, 0.8504], ["Si", 0.9437, 0.8183, 0.4882], ["Si", 0.4865, 0.9001, 0.5361], ["Si", 0.2469, 0.6905, 0.7315], ["O", 0.7994, 0.5791, 0.9287], ["Si", 0.1572, 0.8114, 0.6933], ["O", 0.4768, 0.6359, 0.564], ["Si", 0.8098, 0.2332, 0.6251], ["O", 0.833, 0.1104, 0.6331], ["Si", 0.259, 0.5084, 0.7829], ["Si", 0.0854, 0.4541, 0.8949], ["O", 0.1303, 0.7523, 0.734], ["Si", 0.834, 0.1262, 0.7567], ["O", 0.1413, 0.9576, 0.9423], ["Si", 0.8302, 0.6887, 0.5419], ["O", 0.9918, 0.2738, 0.5134], ["O", 0.0567, 0.4007, 0.9359], ["Si", 0.8179, 0.8363, 0.9424], ["O", 0.4601, 0.5889, 0.7097], ["O", 0.5442, 0.2657, 0.5485], ["Si", 0.6883, 0.6411, 0.9337], ["O", 0.1974, 0.9317, 0.6978], ["O", 0.3585, 0.3447, 0.5533], ["O", 0.5908, 0.9858, 0.7414], ["O", 0.0679, 0.8153, 0.6607], ["Si", 0.3372, 0.6685, 0.8381], ["O", 0.9547, 0.0634, 0.9279], ["O", 0.8067, 0.116, 0.8735], ["O", 0.719, 0.762, 0.9263], ["O", 0.595, 0.9761, 0.9494], ["Si", 0.2211, 0.712, 0.9549], ["Si", 0.0349, 0.3089, 0.8229], ["O", 0.6086, 0.3633, 0.9081], ["O", 0.1586, 0.1792, 0.4824], ["Si", 0.5434, 0.4715, 0.8962], ["O", 0.598, 0.5828, 0.9081], ["Si", 0.8303, 0.6021, 0.8137], ["Si", 0.9367, 0.408, 0.6033], ["O", 0.7676, 0.5285, 0.7835], ["O", 0.4057, 0.0647, 0.7278], ["O", 0.3882, 0.968, 0.935]]}, "structure_after_r2scan": {"lattice_angstrom": [[12.697, 0.0, 0.0], [0.0, 12.697, 0.0], [0.0, 0.0, 35.041]], "sites_fractional": [["Ga", 0.9478, 0.0108, 0.4401], ["In", 0.2712, 0.2314, 0.4523], ["Ga", 0.0369, 0.5087, 0.452], ["In", 0.1869, 0.7354, 0.4484], ["Ga", 0.4967, 0.1053, 0.4814], ["In", 0.7168, 0.2308, 0.4465], ["Ga", 0.4878, 0.512, 0.4613], ["In", 0.7635, 0.7601, 0.4379], ["Sb", 0.1314, 0.3664, 0.4091], ["Sb", 0.4099, 0.1194, 0.4081], ["Sb", 0.1121, 0.9043, 0.4055], ["Sb", 0.3692, 0.632, 0.4118], ["Sb", 0.6126, 0.3987, 0.4115], ["Sb", 0.859, 0.1419, 0.3952], ["Sb", 0.5929, 0.8771, 0.4149], ["Sb", 0.9074, 0.6224, 0.4052], ["Ga", 0.0065, 0.2574, 0.3611], ["In", 0.2622, 0.0099, 0.3619], ["Ga", 0.0093, 0.7607, 0.361], ["In", 0.2519, 0.5016, 0.3629], ["Ga", 0.5064, 0.2604, 0.3635], ["In", 0.7297, 0.9806, 0.3622], ["Ga", 0.4998, 0.7487, 0.3646], ["In", 0.7568, 0.5047, 0.3629], ["Sb", 0.1164, 0.125, 0.3171], ["Sb", 0.3836, 0.375, 0.3171], ["Sb", 0.1164, 0.625, 0.3171], ["Sb", 0.3836, 0.875, 0.3171], ["Sb", 0.6164, 0.125, 0.3171], ["Sb", 0.8836, 0.375, 0.3171], ["Sb", 0.6164, 0.625, 0.3171], ["Sb", 0.8836, 0.875, 0.3171], ["Ga", 0.0, 0.0, 0.2718], ["In", 0.25, 0.25, 0.2718], ["Ga", 0.0, 0.5, 0.2718], ["In", 0.25, 0.75, 0.2718], ["Ga", 0.5, 0.0, 0.2718], ["In", 0.75, 0.25, 0.2718], ["Ga", 0.5, 0.5, 0.2718], ["In", 0.75, 0.75, 0.2718], ["Sb", 0.1164, 0.375, 0.2265], ["Sb", 0.3836, 0.125, 0.2265], ["Sb", 0.1164, 0.875, 0.2265], ["Sb", 0.3836, 0.625, 0.2265], ["Sb", 0.6164, 0.375, 0.2265], ["Sb", 0.8836, 0.125, 0.2265], ["Sb", 0.6164, 0.875, 0.2265], ["Sb", 0.8836, 0.625, 0.2265], ["Ga", 0.0, 0.25, 0.1812], ["In", 0.25, 0.0, 0.1812], ["Ga", 0.0, 0.75, 0.1812], ["In", 0.25, 0.5, 0.1812], ["Ga", 0.5, 0.25, 0.1812], ["In", 0.75, 0.0, 0.1812], ["Ga", 0.5, 0.75, 0.1812], ["In", 0.75, 0.5, 0.1812], ["Sb", 0.1164, 0.125, 0.1359], ["Sb", 0.3836, 0.375, 0.1359], ["Sb", 0.1164, 0.625, 0.1359], ["Sb", 0.3836, 0.875, 0.1359], ["Sb", 0.6164, 0.125, 0.1359], ["Sb", 0.8836, 0.375, 0.1359], ["Sb", 0.6164, 0.625, 0.1359], ["Sb", 0.8836, 0.875, 0.1359], ["Ga", 0.0078, 0.9939, 0.0924], ["In", 0.2499, 0.2486, 0.0871], ["Ga", 0.0002, 0.4975, 0.0898], ["In", 0.2465, 0.7564, 0.0879], ["Ga", 0.4895, 0.0028, 0.0908], ["In", 0.7517, 0.2521, 0.089], ["Ga", 0.4994, 0.4982, 0.0901], ["In", 0.7546, 0.7454, 0.0934], ["Sb", 0.1039, 0.3636, 0.0402], ["Sb", 0.3695, 0.1057, 0.039], ["Sb", 0.1107, 0.8805, 0.0413], ["Sb", 0.3928, 0.6283, 0.0439], ["Sb", 0.6157, 0.3752, 0.0424], ["Sb", 0.904, 0.126, 0.0492], ["Sb", 0.6046, 0.8594, 0.054], ["Sb", 0.8926, 0.6351, 0.0467], ["Ga", 0.0182, 0.2087, 0.9924], ["In", 0.2584, 0.9613, 0.9846], ["Ga", 0.9976, 0.7476, 0.9933], ["In", 0.2158, 0.5324, 0.0094], ["Ga", 0.5283, 0.2089, 0.0074], ["In", 0.7582, 0.9854, 0.0239], ["Ga", 0.5416, 0.7262, 0.9999], ["In", 0.7612, 0.5075, 0.005], ["O", 0.3475, 0.4557, 0.6654], ["O", 0.1558, 0.5784, 0.4747], ["O", 0.2062, 0.4947, 0.8973], ["Si", 0.0431, 0.897, 0.6245], ["Si", 0.4183, 0.6429, 0.6079], ["Si", 0.6944, 0.9425, 0.7282], ["Si", 0.6067, 0.3237, 0.8638], ["O", 0.8328, 0.5368, 0.712], ["O", 0.954, 0.5944, 0.8122], ["Si", 0.2056, 0.5788, 0.5182], ["O", 0.3606, 0.6349, 0.882], ["O", 0.1938, 0.4622, 0.5352], ["O", 0.8624, 0.0542, 0.5602], ["O", 0.9483, 0.677, 0.5556], ["Si", 0.6818, 0.8489, 0.5844], ["Si", 0.0233, 0.5137, 0.7879], ["O", 0.5025, 0.7902, 0.9557], ["O", 0.2652, 0.2125, 0.7452], ["O", 0.9923, 0.5495, 0.8931], ["O", 0.6882, 0.9129, 0.6833], ["O", 0.5263, 0.6227, 0.4924], ["O", 0.3143, 0.7571, 0.7606], ["Si", 0.4067, 0.8902, 0.6207], ["O", 0.6385, 0.7878, 0.6219], ["Si", 0.9484, 0.0309, 0.5272], ["O", 0.9279, 0.7701, 0.9484], ["O", 0.4214, 0.92, 0.7818], ["O", 0.0738, 0.3734, 0.8619], ["Si", 0.9301, 0.3737, 0.9478], ["Si", 0.8358, 0.0156, 0.6031], ["O", 0.5473, 0.1869, 0.9549], ["O", 0.5988, 0.8631, 0.5501], ["O", 0.7794, 0.7819, 0.5689], ["O", 0.4224, 0.933, 0.5777], ["O", 0.0178, 0.5445, 0.7436], ["Si", 0.3833, 0.9636, 0.8867], ["O", 0.7074, 0.2452, 0.5969], ["Si", 0.4201, 0.7941, 0.7817], ["Si", 0.4405, 0.3114, 0.5245], ["Si", 0.937, 0.3909, 0.5247], ["O", 0.0433, 0.7549, 0.478], ["O", 0.3056, 0.9458, 0.6384], ["Si", 0.633, 0.0949, 0.9611], ["O", 0.1408, 0.5228, 0.8042], ["O", 0.4244, 0.7919, 0.5205], ["Si", 0.547, 0.6714, 0.724], ["Si", 0.0662, 0.9907, 0.8529], ["Si", 0.189, 0.8111, 0.8756], ["O", 0.6409, 0.1017, 0.0081], ["Si", 0.5213, 0.2937, 0.6739], ["Si", 0.6, 0.3096, 0.5884], ["O", 0.9867, 0.6338, 0.6784], ["O", 0.5298, 0.2949, 0.6271], ["O", 0.8127, 0.23, 0.7345], ["O", 0.9272, 0.8854, 0.7784], ["O", 0.785, 0.3016, 0.6657], ["Si", 0.8349, 0.0526, 0.9151], ["O", 0.8645, 0.3999, 0.9081], ["Si", 0.9336, 0.611, 0.7189], ["Si", 0.6003, 0.8438, 0.6611], ["Si", 0.0896, 0.2033, 0.5234], ["O", 0.3051, 0.5826, 0.6081], ["O", 0.1843, 0.7459, 0.9149], ["O", 0.5192, 0.7393, 0.7612], ["O", 0.4188, 0.4665, 0.9135], ["O", 0.7345, 0.8425, 0.7526], ["O", 0.9912, 0.4532, 0.6413], ["O", 0.1047, 0.9937, 0.8073], ["Si", 0.3179, 0.5449, 0.9104], ["O", 0.0802, 0.8713, 0.8685], ["O", 0.5343, 0.4171, 0.6854], ["O", 0.8164, 0.9273, 0.9102], ["O", 0.9173, 0.2539, 0.9598], ["O", 0.3351, 0.2236, 0.8177], ["O", 0.6171, 0.2344, 0.6966], ["O", 0.118, 0.1547, 0.9602], ["Si", 0.7366, 0.5137, 0.7407], ["O", 0.2813, 0.9, 0.8736], ["Si", 0.2288, 0.3672, 0.5637], ["O", 0.1331, 0.2551, 0.8042], ["Si", 0.2155, 0.0055, 0.6619], ["Si", 0.2516, 0.268, 0.7866], ["O", 0.8941, 0.7166, 0.7395], ["O", 0.1144, 0.0016, 0.633], ["O", 0.1594, 0.2647, 0.5552], ["O", 0.9534, 0.4738, 0.4911], ["O", 0.9624, 0.9029, 0.5231], ["O", 0.2874, 0.7985, 0.9799], ["O", 0.8976, 0.4495, 0.9822], ["O", 0.2528, 0.1189, 0.6775], ["O", 0.8088, 0.3885, 0.5336], ["Si", 0.0823, 0.0628, 0.9303], ["O", 0.4933, 0.8956, 0.8878], ["O", 0.1233, 0.6638, 0.9817], ["O", 0.7534, 0.0999, 0.9468], ["O", 0.8192, 0.475, 0.602], ["O", 0.1658, 0.5316, 0.6639], ["O", 0.6332, 0.1341, 0.4785], ["O", 0.3352, 0.57, 0.8113], ["O", 0.9321, 0.2392, 0.8364], ["Si", 0.4572, 0.5133, 0.6753], ["Si", 0.7299, 0.2905, 0.7072], ["O", 0.7227, 0.2921, 0.8484], ["O", 0.1526, 0.6695, 0.5443], ["O", 0.9094, 0.2864, 0.6079], ["Si", 0.0508, 0.5629, 0.6489], ["O", 0.216, 0.3989, 0.6082], ["O", 0.9185, 0.0745, 0.4856], ["O", 0.3966, 0.7635, 0.6193], ["O", 0.3948, 0.0714, 0.8633], ["O", 0.4173, 0.7546, 0.8254], ["O", 0.8018, 0.5618, 0.859], ["O", 0.4929, 0.5816, 0.6383], ["O", 0.5235, 0.2311, 0.8537], ["O", 0.2929, 0.6009, 0.9519], ["O", 0.4011, 0.2117, 0.498], ["O", 0.4703, 0.9871, 0.507], ["Si", 0.3328, 0.1623, 0.7103], ["O", 0.755, 0.5874, 0.5436], ["O", 0.5035, 0.9198, 0.6491], ["O", 0.9499, 0.0908, 0.7669], ["Si", 0.8649, 0.5246, 0.8969], ["Si", 0.4744, 0.0211, 0.7619], ["O", 0.4629, 0.4066, 0.4957], ["O", 0.8851, 0.8783, 0.4523], ["O", 0.839, 0.7397, 0.4993], ["O", 0.1075, 0.0765, 0.8836], ["O", 0.2155, 0.7267, 0.842], ["O", 0.2436, 0.5724, 0.7426], ["Si", 0.502, 0.9005, 0.9346], ["Si", 0.441, 0.6654, 0.5226], ["Si", 0.062, 0.7027, 0.5743], ["O", 0.6465, 0.6305, 0.9793], ["O", 0.7764, 0.141, 0.802], ["Si", 0.8111, 0.199, 0.8417], ["O", 0.4122, 0.2433, 0.6889], ["O", 0.991, 0.4316, 0.5646], ["O", 0.7769, 0.0353, 0.7343], ["O", 0.2818, 0.3903, 0.7785], ["Si", 0.8412, 0.7941, 0.7704], ["O", 0.7216, 0.961, 0.6003], ["O", 0.078, 0.8237, 0.5883], ["Si", 0.9791, 0.9925, 0.7944], ["O", 0.0545, 0.0904, 0.5414], ["O", 0.7868, 0.8748, 0.9839], ["O", 0.9426, 0.0053, 0.8395], ["O", 0.0688, 0.6269, 0.6104], ["O", 0.6472, 0.5991, 0.7321], ["Si", 0.75, 0.4708, 0.563], ["Si", 0.2577, 0.4917, 0.6359], ["O", 0.3269, 0.6129, 0.5118], ["O", 0.6343, 0.4299, 0.5757], ["Si", 0.4365, 0.1585, 0.8327], ["O", 0.8038, 0.7269, 0.8078], ["O", 0.5655, 0.7516, 0.6895], ["O", 0.7025, 0.3951, 0.7314], ["O", 0.923, 0.9329, 0.6185], ["O", 0.4925, 0.106, 0.7957], ["O", 0.2479, 0.735, 0.6879], ["O", 0.9835, 0.3941, 0.7938], ["O", 0.5536, 0.4396, 0.851], ["Si", 0.9421, 0.8194, 0.4889], ["Si", 0.4791, 0.8974, 0.5382], ["Si", 0.2359, 0.6957, 0.7327], ["O", 0.7937, 0.5742, 0.9317], ["Si", 0.1452, 0.8158, 0.6946], ["O", 0.4712, 0.6346, 0.5662], ["Si", 0.8049, 0.2355, 0.6266], ["O", 0.8275, 0.112, 0.6331], ["Si", 0.2531, 0.512, 0.7834], ["Si", 0.0832, 0.456, 0.8967], ["O", 0.1191, 0.7565, 0.7354], ["Si", 0.828, 0.1263, 0.7598], ["O", 0.1432, 0.9586, 0.9436], ["Si", 0.8281, 0.6914, 0.5429], ["O", 0.9849, 0.2764, 0.5149], ["O", 0.0558, 0.3985, 0.9369], ["Si", 0.8166, 0.8338, 0.9423], ["O", 0.4514, 0.593, 0.7115], ["O", 0.5374, 0.2681, 0.551], ["Si", 0.6842, 0.6414, 0.9343], ["O", 0.1864, 0.9357, 0.6996], ["O", 0.351, 0.3435, 0.5552], ["O", 0.5823, 0.9824, 0.7432], ["O", 0.056, 0.8218, 0.662], ["Si", 0.3306, 0.671, 0.8393], ["O", 0.954, 0.0582, 0.9312], ["O", 0.8061, 0.1224, 0.8781], ["O", 0.72, 0.7594, 0.9247], ["O", 0.5925, 0.9783, 0.949], ["Si", 0.2225, 0.714, 0.9568], ["Si", 0.0317, 0.3116, 0.8246], ["O", 0.6053, 0.3647, 0.9091], ["O", 0.1532, 0.1804, 0.4851], ["Si", 0.5401, 0.4724, 0.8967], ["O", 0.5944, 0.5837, 0.9084], ["Si", 0.828, 0.6036, 0.8163], ["Si", 0.9302, 0.4114, 0.6047], ["O", 0.7707, 0.5281, 0.7852], ["O", 0.4011, 0.067, 0.7283], ["O", 0.3853, 0.9702, 0.9353]]}, "definitions": "The barrier for holes is the channel's valence edge less the insulator's, and that for electrons is the insulator's conduction edge less the channel's. By our own rule, the glass's valence edge passes over one filled level for every 20 anions, which in oxides usually puts it 0.2 to 0.7 eV under the highest, and with nitrogen can put it further. Its conduction edge passes over up to as many empty levels that are spread over fewer than ten atoms.", "notes_on_the_results": {"caveats": ["The channel has next to no gap in this calculation, and any that the real one has would lower the barrier for electrons."]}, "run_times": ["r²SCAN and HSE06 on the channel's crystal in our DFT code (8 atoms): 296 s on 16 vCPUs (Intel Xeon).", "melt, quench and vibrations of the glass with PET-MAD, 6 runs (117 atoms): 2,438 to 2,602 s each on 4 vCPUs (AMD EPYC).", "r²SCAN relaxation of the glass in our DFT code, 6 runs (117 atoms): 114 to 294 s each on 16 vCPUs (AMD EPYC, Intel Xeon).", "levels of the glass in our DFT code, once with HSE06 and twice with dielectric-dependent PBE0, 6 runs (117 atoms): 205 to 374 s each on 16 vCPUs (AMD EPYC, Intel Xeon).", "melt and quench of the insulator on the channel with PET-MAD, 10 runs (289 atoms): 1,551 to 2,124 s each on 16 vCPUs (AMD EPYC).", "r²SCAN relaxation of the stack in our DFT code, 10 runs (289 atoms): 316 to 804 s each on 16 vCPUs (AMD EPYC, Intel Xeon)."]}